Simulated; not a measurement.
{"formula": "LiNO3", "space_group": "R-3c", "property": "relaxed structure and ground state", "method": {"name": "HSEsol", "program": "dft", "in_general": "The crystal is relaxed with density functional theory in a plane-wave PAW code, using HSEsol, a hybrid of PBEsol with a quarter of exact exchange at short range, with spin. DFT starts from a learned potential's guess (PET-MAD or PET-OMat) where that lies near the starting structure, and from the starting structure too where the guess goes far. A few collinear magnetic orders are tried wherever a moment survives, and the relaxation keeps the starting symmetry unless such an order lowers it. All this is at 0 K, for perfectly ordered crystals, without zero-point energy, spin–orbit coupling, a Hubbard U or long-range dispersion forces. Here r²SCAN relaxes each crystal first and searches its magnetic orders. HSEsol then relaxes it again on a coarser k-mesh, and its energy is corrected to the usual mesh by the change that r²SCAN shows between the two. In HSE06, where we tested it, that leaves an error of about 2 meV per atom in an insulator, and up to 20 in a metal. Where both functionals give a crystal no moments and a gap of over 0.15 eV, and r²SCAN shows that the coarser mesh displaces its structure, that is corrected in the same way.", "caveats": ["HSEsol keeps HSE06's screening length, which HSE06's authors chose partly by its agreement with 13 solids' measured band gaps, and this crystal may have been among them."]}, "structure": {"cell": {"a": 4.644, "c": 14.902}, "sites": [["Li", "6b", 0, 0, 0], ["N", "6a", 0, 0, 0.25], ["O", "18e", 0.2658, 0, 0.25]], "relaxed_in": "HSEsol", "starting_structure": "a calculated one from the Materials Project", "before_relaxation": {"space_group": "R-3c", "cell": {"a": 4.655, "c": 14.836}, "sites": [["Li", "6b", 0, 0, 0], ["N", "6a", 0, 0, 0.25], ["O", "18e", 0.2702, 0, 0.25]]}}, "values": {"volume_Å3_per_atom": 9.28, "density_g_per_cm3": 2.47, "formation_energy_eV_per_atom": -1.044, "band_gap_eV": 5.26, "least_direct_gap_eV": 5.68, "magnetic_order": "none"}, "notes_on_the_results": {"notes": ["Relaxed LiNO₃: space group R-3c, 10 atoms in the primitive cell, 9.28 Å³ per atom, 2.47 g/cm³", "Neighbours: Li has 6 O at 2.13 Å [LiO₆ octahedron]. N has 3 O at 1.23 Å. O has 1 N at 1.23 Å and 2 Li at 2.13 Å. The shortest Li–Li distance is 3.65 Å.", "Formation energy: −1.044 eV per atom, from bcc Li (space group Im-3m), N₂ molecules and O₂ molecules.", "Magnetism: no moments.", "r²SCAN had relaxed the crystal to 9.44 Å³ per atom.", "Band gap (HSEsol): 5.26 eV, indirect, from a point near k = (0.24, 0.38, 1) to a point near k = (0, 0, 0.75). The least direct gap is 5.68 eV, at the zone-boundary point k = (0, 0.5, 1). The nitrate ion also absorbs light near 4.1 eV, by an excitation within the ion, which a band gap leaves out (in water at 303 nm: Holliman et al., 2017, Sci. Rep. 7, 11105). On this structure r²SCAN's gap is 3.78 eV, and its least direct gap is 4.17 eV. Here k is in the reciprocal axes of the conventional cell."]}, "run_times": {"this_calculation": ["r²SCAN single point, 4 runs (10 atoms): from 3 s (50 k-points) to 5 s (448 k-points) on 4 vCPUs (AMD EPYC), summing to 16 s.", "r²SCAN relaxation (10 atoms, 108 k-points, 5 steps): 4 s on 4 vCPUs (AMD EPYC).", "HSEsol relaxation (10 atoms, 50 k-points, 5 steps): 26 s on 16 vCPUs (Intel Xeon).", "r²SCAN single point with band energies, 3 runs (10 atoms, 100 k-points): from 3 s (bands at 25 k-points) to 5 s (bands at 92 k-points) on 4 vCPUs (AMD EPYC), summing to 12 s.", "HSEsol single point with band energies (10 atoms, 4×4×4 k-mesh, bands at 3 k-points): 10 s on 16 vCPUs (Intel Xeon).", "Together these used 12 vCPU-minutes."]}}